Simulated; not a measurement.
{"material": "amorphous Zr₇₃Si₂₇ oxide", "nominal_atomic_percent": {"O": 66.67, "Si": 9.0, "Zr": 24.33}, "how_its_cells_were_made": "The learned potential PET-MAD-S 1.6 cooled 6 melts of about 100 atoms (starting temperature 3800 to 4100 K) at 83 to 91 K/ps, with its pressure corrected to DFT's, to 45% of their starting temperature, and then to 300 K in a few ps. VASP, in r²SCAN+rVV10 without spin, then relaxed each glass's atoms and volume at 0 K. Springs kept the hot anions from pairing. So fast a quench leaves more disorder than a real glass has, and the composition may really crystallise or unmix.", "cell": "Number 2 of 6. One cell's values scatter about the glass's.", "atoms_in_the_cell": {"O": 66, "Si": 9, "Zr": 24}, "structure": {"method": "A learned potential's quench, last relaxed in r²SCAN+rVV10 by our DFT code.", "cubic_cell_side_angstrom": 10.788, "positions_angstrom": {"O": [[6.83, 4.28, 0.95], [3.52, 7.35, 7.91], [2.04, 1.16, 0.16], [1.06, 7.87, 8.83], [8.88, 7.49, 0.51], [5.88, 2.19, 10.32], [0.26, 9.55, 6.41], [9.67, 5.62, 9.32], [5.55, 9.25, 8.08], [7.57, 2.91, 2.86], [7.25, 9.63, 10.29], [3.03, 10.24, 3.6], [8.63, 5.49, 2.65], [4.96, 3.72, 6.07], [0.11, 5.93, 4.28], [7.66, 4.48, 5.96], [2.3, 4.2, 5.93], [10.2, 3.28, 4.03], [6.99, 0.87, 8.16], [9.98, 4.11, 6.99], [2.33, 6.94, 0.22], [4.85, 7.93, 10.75], [6.26, 6.58, 7.11], [2.89, 0.21, 6.06], [7.45, 7.26, 9.13], [4.36, 10.54, 0.14], [0.25, 10.47, 3.17], [8.35, 9.52, 7.17], [4.56, 1.72, 7.72], [7.33, 3.88, 8.48], [9.62, 1.16, 1.4], [2.76, 2.45, 3.9], [4.75, 9.14, 5.39], [6.15, 5.07, 3.44], [6.79, 0.78, 1.68], [6.63, 7.92, 2.1], [2.01, 5.31, 8.8], [0.2, 5.61, 0.7], [7.23, 10.11, 5.04], [5.53, 9.99, 3.09], [0.36, 3.5, 9.62], [0.05, 7.92, 2.05], [2.88, 10.43, 8.95], [1.73, 2.11, 7.26], [1.36, 6.41, 6.67], [9.45, 3.65, 0.68], [6.74, 7.37, 4.77], [9.11, 6.9, 6.65], [7.26, 2.0, 5.56], [4.45, 5.67, 1.28], [4.19, 6.4, 4.7], [9.65, 1.15, 6.72], [8.59, 9.71, 2.18], [8.9, 0.84, 3.92], [9.6, 9.1, 9.55], [8.85, 1.64, 9.92], [1.0, 2.96, 1.78], [4.89, 5.21, 9.37], [4.87, 1.05, 4.84], [2.07, 4.77, 2.99], [3.66, 3.1, 1.44], [9.42, 8.5, 4.41], [0.21, 0.54, 9.07], [1.73, 7.88, 4.43], [3.61, 7.96, 2.26], [1.78, 9.43, 0.58]], "Si": [[9.6, 0.12, 2.6], [3.92, 10.48, 4.89], [2.47, 3.2, 2.5], [2.05, 6.8, 8.15], [10.25, 4.64, 10.43], [2.71, 10.53, 10.6], [7.31, 4.48, 2.53], [3.77, 7.06, 0.89], [8.26, 8.32, 10.06]], "Zr": [[8.26, 5.57, 7.84], [6.64, 8.69, 6.44], [5.2, 7.98, 3.64], [3.34, 2.4, 5.83], [5.93, 5.41, 5.38], [0.18, 1.85, 0.04], [1.67, 9.05, 2.79], [8.74, 7.73, 2.57], [1.07, 4.04, 7.6], [4.92, 4.04, 0.18], [0.45, 7.63, 10.78], [7.65, 2.28, 0.62], [9.1, 2.94, 5.56], [10.66, 4.62, 2.68], [6.69, 0.89, 3.81], [1.43, 0.07, 7.54], [9.26, 10.31, 5.5], [10.66, 7.52, 5.67], [5.22, 0.3, 8.95], [2.26, 5.87, 4.7], [6.02, 9.69, 1.18], [6.37, 2.68, 7.28], [5.22, 7.09, 8.89], [8.98, 0.14, 8.63]]}}, "density": {"method": "The volume that VASP's r²SCAN+rVV10 gave after the learned potential's quench.", "known_error": "It was 4% from the measured density (root mean square) in 45 oxide glasses and dense films.", "g_per_cm3": 4.63}, "thermal_conductivity": {"method": "Calculated by the harmonic theory of Allen and Feldman, in r²SCAN+rVV10 without spin, by our plane-wave PAW DFT code. That relaxed the cell's atoms again at its volume, to 0.003 eV/Å, and found its force constants by perturbation theory, at 500 eV and Γ. They were interpolated to 4×4×4 wavevectors, with the long-ranged forces of the Born charges. A mode's diffusivity sums its couplings to the others by the heat flux, and we gave that sum's delta function a Gaussian's standard deviation of 1.2 meV, which is four spacings of the lower half of the modes. The modes have Bose–Einstein statistics, and the structure is frozen at every temperature. Anharmonicity, the long free paths of sound waves, any electrons' heat and a film's interfaces are left out.", "known_error": "It usually reads low, and it failed its check on films. For about 55 bulk oxide glasses at room temperature, it gave a median 0.8 of the measured value, and 0.65 to 1.1 for eight in ten. About a quarter of those were measured as diffusivities, which we multiplied by our own heat capacities. For 19 oxide and nitride films the median was 0.8 too, but that range was 0.5 to 1.6, and it predicted the changes between one laboratory's films no better than assuming none. In–Zn and In–Ga–Zn oxides read 0.45 to 0.75, and no oxide of Hf or Zr could be checked. Other temperatures are nearly unchecked, and the cold values can be much lower still, as Si₃N₄'s was at 100 K.", "at_300_k_w_per_m_k": 0.901, "along_x_y_and_z_at_300_k_w_per_m_k": [0.881, 0.903, 0.919], "by_temperature_w_per_m_k": {"100 K": 0.45, "150 K": 0.626, "200 K": 0.75, "250 K": 0.838, "300 K": 0.901, "400 K": 0.981, "500 K": 1.03, "600 K": 1.06}}, "dielectric_response": {"method": "Perturbation theory in r²SCAN+rVV10 by our DFT code, on a shifted 2×2×2 mesh, with the ions' part from the harmonic modes at Γ. One soft mode can dominate that part in a cell.", "known_error": "These weren't themselves checked against measurements. In 356 oxide cells both constants were a median 2% above those of a method in VASP, whose static constant erred by about 25% against measured oxides. That one was 1.6 to 1.8 times too high for five of nine films with much La or Zr, and only 0.4 to 0.6 of the four highest measured constants, those of Nb₂O₅, SrTa₂O₆, LaLuO₃ and a bismuth borate.", "electronic_dielectric_constant": 4.0, "static_dielectric_constant": 18.9, "mean_born_charges_e": {"O": -2.35, "Si": 3.62, "Zr": 5.09}}, "run_times": ["r²SCAN+rVV10 relaxation, perturbation theory with a field and Allen–Feldman sums in our DFT code (99 atoms): 521 s on 16 vCPUs (AMD EPYC)."]}